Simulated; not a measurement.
{"formula": "NaNiPaTe3", "space_group": "P2_1/m", "property": "magnetic ground state among collinear orders", "method": {"name": "r²SCAN+rVV10", "program": "dft", "known_error": "On compounds of Ce, Yb and the actinides in our tests, it told rightly whether a magnet has a net moment or is an antiferromagnet in 29 of 41, and gave moments to 30 of 43 that have no magnetic order. Its competing phases and elements may have used any of our builds. Put on one zero, their energies agreed within 0.13 meV per atom in nine of ten, but about one magnetic run in fifty ended in another state."}, "notes": ["The moments are spins alone, and a site's is that within a sphere whose radius is about 0.4 of its atom's shortest bond.", "The values with spin–orbit coupling rest on a further run, with no atom moved and the spins started along c. All the others leave it out.", "The polarisation is averaged over about 0.1 eV.", "Moments that are too large can reverse the polarisation's sign, as they do in iron.", "Few compounds of Pa have been made, so a missing competing phase is likelier than usual.", "A partly filled 5f shell has several states in r²SCAN, and a calculation can end in one that is up to 0.1 eV per atom above the lowest, with another gap and another ranking of the magnetic orders. In our tests, r²SCAN's volumes for metals with moments on uranium, plutonium or americium ran from 6% too small to 15% too large.", "In our tests, without rVV10, r²SCAN made most magnetic metals' net moments too large, a few by over half. A weak moment can be several times too large, and even a large one may not be real.", "DFT can miss strong correlation in the 5f bands of protactinium, so the real states at the Fermi level may be quite different."], "caution": "Some of these results are doubtful; see the notes after them.", "structure": {"cell": {"a": 8.524, "b": 4.097, "c": 10.412, "beta": 109.34}, "sites": [["Na", "2e", 0.2521, 0.25, 0.2976], ["Ni", "2e", 0.1048, 0.25, 0.6231], ["Pa", "2e", 0.705, 0.25, 0.1794], ["Te", "2e", 0.0508, 0.25, 0.8491], ["Te", "2e", 0.5792, 0.25, 0.8588], ["Te", "2e", 0.7805, 0.25, 0.4741]], "relaxed_in": "r²SCAN+rVV10", "starting_structure": "a calculated one from the Alexandria database"}, "values": {"magnetic_order": "ferrimagnetic", "kind_of_order_is_decided_in_this_method": false, "net_moment_μB_per_formula_unit": 0.09, "magnetisation_T": 0.006, "site_moments_μB": {"Ni": -0.23, "Pa": 0.3}, "spin_polarisation_at_fermi_level_percent": 69, "with_spin_orbit": {"sizes_of_spin_moments_μB": {"Ni": 0.1, "Pa": 0.18}, "net_spin_moment_μB_per_formula_unit": 0.12}, "without_it_on_the_same_k_points": {"sizes_of_spin_moments_μB": {"Ni": 0.18, "Pa": 0.3}, "net_spin_moment_μB_per_formula_unit": 0.14}, "list_of_orders": [{"order": "the ground state's order (spins opposed in all of the Ni–Pa pairs at 2.97 Å, none of the Ni–Ni pairs at 3.31 Å, none of the Pa–Pa pairs at 4.66 Å and none at 7.48 Å)", "energy_meV_per_magnetic_atom": 0}, {"order": "spins opposed in all of the Ni–Pa pairs at 2.97 Å, all of the Ni–Ni pairs at 3.31 Å, none of the Pa–Pa pairs at 4.66 Å and none at 7.48 Å", "energy_meV_per_magnetic_atom": 0.9}, {"order": "spins opposed in all of the Ni–Pa pairs at 2.97 Å, none of the Ni–Ni pairs at 3.31 Å, none of the Pa–Pa pairs at 4.66 Å and all at 7.48 Å", "energy_meV_per_magnetic_atom": 1.1}]}, "ground_state": {"method": "r²SCAN+rVV10", "program": "dft", "energy_above_hull_meV_per_atom": 69}, "notes_on_the_results": {"notes": ["Another order lies about as low in the rougher runs, and the net moment is small, so the kind of order isn't decided.", "By their coarse meshes of k-points, the list's energies can be several meV off.", "The moments on protactinium are the spins alone, without the orbital moment, which opposes the spin and is usually as large or larger. The real moments on protactinium, and their order, may be quite different, and in many such metals they vanish.", "Spins are opposed in all of the Ni–Pa pairs at 2.97 Å and in none of the Ni–Ni pairs at 3.31 Å. DFT often gives a metal weak moments that the real one lacks, so this one's may not be real.", "This is the lowest state found from 22 collinear starts. The list's distances and energies, per Ni or Pa atom, are from rougher runs with fewer k-points, on the structure relaxed from parallel spins. Some spins of a parallel start turned over by themselves, so there is no relaxed parallel state to compare with. The list leaves out further states, from +2.0 up.", "Spin–orbit coupling takes the ground state's density of states at the Fermi level from 0.30 to 0.50 per eV per atom. So large a change may come from a sharp peak, and is then unreliable."]}}